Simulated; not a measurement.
{"formula": "SbAs3Se6", "space_group": "P2_1/m", "property": "band gap", "method": {"name": "HSE06, without phonons or spin–orbit coupling, but for the values that name the coupling", "program": "dft"}, "notes": ["HSE06's band edges were sought on its k-mesh, at points where the ground state's bands lie at or near their edges, and where its own levels pointed to a narrower gap. So a place that symmetry doesn't fix is usually taken from those bands, and is only rough.", "The change that spin–orbit coupling makes to the gap is from HSE06 made self-consistent with it.", "Coordinates of k are in the reciprocal axes of the conventional cell."], "values": {"band_gap_eV": 0.94, "gap_type": "indirect", "valence_top_at": "near k = (0.5, 0.15, −0.5)", "conduction_bottom_at": "near k = (0.01, 0, −0.32)", "least_direct_gap_eV": 1.09, "least_direct_gap_at": "near k = (0.01, 0, −0.32)", "band_gap_with_spin_orbit_eV": 0.92, "least_direct_gap_with_spin_orbit_eV": 1.04}, "structure": {"cell": {"a": 11.642, "b": 3.809, "c": 12.126, "beta": 107.32}, "sites": [["Sb", "2e", 0.1679, 0.25, 0.4781], ["As", "2e", 0.3645, 0.25, 0.947], ["As", "2e", 0.5882, 0.25, 0.6299], ["As", "2e", 0.9143, 0.25, 0.1488], ["Se", "2e", 0.14, 0.25, 0.9928], ["Se", "2e", 0.2532, 0.25, 0.2959], ["Se", "2e", 0.5602, 0.25, 0.8944], ["Se", "2e", 0.6041, 0.25, 0.437], ["Se", "2e", 0.7385, 0.25, 0.2149], ["Se", "2e", 0.984, 0.25, 0.6312]], "relaxed_in": "r²SCAN+rVV10", "starting_structure": "a calculated one from the Alexandria database"}, "ground_state": {"method": "r²SCAN+rVV10", "program": "dft", "energy_above_hull_meV_per_atom": 27, "band_gap_eV": 0.63, "band_gap_with_spin_orbit_eV": 0.61, "magnetic_order": "none"}, "notes_on_the_results": {"on_the_method": {"known_error": "In our tests on 27 semiconductors to which it gave under 1 eV, HSE06 missed the measured gap by 0.2 eV on average."}}, "run_times": {"this_property": ["HSE06 single point with band energies (20 atoms, 36 k-points, bands at 6 k-points): 48 s on 32 vCPUs (AMD EPYC).", "HSE06 single point with band energies (20 atoms, 15 k-points, bands at 2 k-points): 36 s on 16 vCPUs (Intel Xeon 6975P-C).", "HSE06+SOC single point with band energies (20 atoms, 15 k-points, bands at 2 k-points): 10 min on 8 vCPUs (AMD EPYC).", "Together these used 1.9 vCPU-hours."]}}